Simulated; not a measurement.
{"material": "amorphous SiO₂/largely crystalline HfO₂ with an oxide layer of 75% La and 25% Mg", "family": "dipole layers between amorphous silica and largely crystalline hafnia", "design": {"dopant": "La", "codopant": "Mg", "share": 25}, "added_cations_1e14_per_cm2": {"La": 5.44, "Mg": 1.81}, "method": "Learned potentials made this structure. NEP89 quenched the two films, and PET-MAD relaxed them, and then, with every mass set to 25 u, melted the middle of the stack at 5000 K, held it at 3200 K for 4.5 ps, cooled it to 1400 K in 9 ps and then to 100 K, and relaxed it. r²SCAN at 500 eV (PAW, Γ point, dipole correction) then relaxed it for up to 12 steps, towards 0.12 eV/Å. Atoms tagged 0 stayed where the potentials put them, and those tagged 2 moved as one body. The undoped stacks' and crystalline oxides' values were calculated beforehand in the DFT code, with the same PAW files. A threshold shift is the vacuum step of a blank, which is the same stack with a layer of HfO₂, less this stack's.", "check_against_measurements": "This method missed its check: for six elements, differences between mean shifts were 0.32 V off, where 0.25 was allowed and predicting no change gives 0.44. That supports a large change's direction, and not its size. The other quantities are unchecked.", "limits": "There is no silicon channel, gate metal or fixed charge, and the layer was put at the interface by hand. The potentials have no explicit long-range electrostatics. PET-MAD's energies favour large dipoles more than r²SCAN's do, so it probably exaggerates differences between layers. The slab's free faces can set its gap. The melt's height is fixed by an assumed volume for each oxide, which the added thickness mostly repeats.", "note": "This is one small glass. Its step scatters from glass to glass by 0.6 to 1.2 V, depending on the layer, so only the mean of many is a prediction. A state's shares are as the DFT code divides it among the atoms, and another division would give other shares.", "zero_of_the_shifts": "The blank only adds HfO₂ to HfO₂, which should shift nothing, yet its vacuum step lies 0.26 ± 0.05 V from that of the stack with no layer, for an unknown cause. So the zero of these shifts is unsure by about that much, and those from the blank were mostly more negative than the measured ones.", "threshold_shift_of_all_cells_V": {"mean": -0.544, "standard_error": 0.069, "cells": 126, "mean_from_the_stack_with_no_layer": -0.279}, "r2SCAN": {"vacuum_step_hafnia_less_silica_eV": -0.386, "slab_gap_eV": 3.725, "highest_filled_state_shares": {"O": 0.95, "Si": 0.0, "Hf": 0.05, "Mg": 0.0, "La": 0.0}, "lowest_empty_state_shares": {"O": 0.51, "Si": 0.01, "Hf": 0.23, "Mg": 0.01, "La": 0.24}, "threshold_shift_V": -1.107, "largest_force_left_eV_per_angstrom": 0.083, "dopants": {"La": {"effective_coordination_number": 5.17, "oxygen_bond_angstrom": 2.41, "share_of_its_oxygens_on_Si": 0.52, "share_of_its_oxygens_on_Hf": 0.56}, "Mg": {"effective_coordination_number": 4.28, "oxygen_bond_angstrom": 2.009, "share_of_its_oxygens_on_Si": 0.56, "share_of_its_oxygens_on_Hf": 0.56}}, "Si_O_Si_bridges": 41, "oxygens_on_one_Si": 14, "O_O_bonds": 0}, "HSE06_on_that_structure": {"vacuum_step_hafnia_less_silica_eV": -0.468, "slab_gap_eV": 4.819}, "structure_from_the_learned_potentials": {"cell_angstrom": [10.5, 10.5, 29.0], "elements": "O Si Si O O Si Si O O Si O O Si O O O O O Si O O O O O O O O O Si O O Si O O O Si Si O O O Si O O O Si O O Si O O Si Si Si O Si O O O O Si O O Si Si Si O Si Si O O O O Hf Hf O Hf Hf O O O Hf Hf O O O O O O O O O O Hf O O O Hf Hf Hf O O O O O O Hf O Hf O O O O O O O O O Hf Hf Hf O O O Hf O O O Hf O O Hf Hf Hf O O Hf O O Hf O O Hf O Hf Mg O O La La La O La O O O La O O O O Mg La O", "tags": "1000101111101001001100001010101011101111000010000101110001101010001001101211121122121222121222211212211122211212112222212111111212112122221111221111111111111111111", "positions_angstrom": [[8.871, 0.777, 12.123], [2.773, 7.508, 6.038], [5.548, 6.995, 6.842], [3.584, 1.217, 7.783], [2.501, 1.952, 10.176], [3.217, 6.475, 8.548], [10.178, 4.834, 10.519], [10.101, 3.591, 13.839], [3.932, 10.285, 10.127], [4.222, 9.677, 11.642], [7.642, 2.631, 9.171], [2.497, 7.604, 7.638], [0.957, 2.712, 14.109], [8.548, 8.969, 5.88], [0.393, 4.509, 6.617], [0.934, 8.323, 9.8], [6.854, 7.806, 7.354], [10.115, 5.268, 8.98], [3.745, 1.25, 9.427], [2.665, 8.217, 14.662], [9.142, 8.653, 8.45], [6.147, 5.694, 6.08], [2.276, 0.732, 5.651], [8.913, 0.657, 7.417], [0.663, 3.622, 10.708], [10.33, 0.14, 5.273], [8.615, 8.779, 11.406], [8.212, 4.478, 7.324], [1.938, 8.702, 13.256], [4.796, 1.503, 5.501], [8.748, 4.599, 11.172], [2.027, 4.667, 6.57], [2.789, 6.552, 10.099], [2.827, 9.857, 12.583], [5.073, 2.119, 9.789], [0.05, 9.358, 8.871], [6.122, 3.244, 9.356], [2.118, 3.358, 14.944], [5.295, 0.044, 12.461], [3.827, 7.322, 16.779], [6.69, 4.342, 6.781], [7.545, 0.778, 5.157], [4.416, 7.71, 5.886], [2.776, 3.269, 6.161], [8.807, 10.276, 10.849], [5.593, 3.934, 7.923], [2.401, 5.958, 5.602], [9.656, 5.201, 7.432], [9.346, 6.672, 6.821], [7.28, 3.534, 13.111], [8.824, 0.057, 5.885], [2.013, 2.965, 11.362], [1.431, 7.178, 10.788], [10.17, 0.004, 9.942], [1.202, 10.078, 5.978], [2.55, 5.073, 8.059], [4.798, 6.534, 8.202], [0.199, 6.217, 11.23], [3.082, 4.082, 11.76], [6.364, 1.635, 5.914], [6.207, 4.261, 10.655], [6.475, 1.238, 7.496], [7.307, 4.584, 11.866], [3.366, 1.736, 6.268], [7.773, 1.135, 8.479], [0.888, 9.844, 7.569], [3.08, 6.775, 15.417], [8.456, 7.984, 7.146], [6.737, 3.186, 5.669], [4.629, 8.131, 11.636], [7.629, 0.159, 9.757], [1.851, 8.677, 5.385], [4.446, 3.727, 19.64], [4.597, 2.356, 23.417], [6.582, 8.264, 16.094], [8.028, 0.587, 19.29], [0.196, 9.272, 18.585], [2.846, 1.208, 23.841], [9.96, 2.436, 19.115], [6.583, 3.861, 16.097], [2.844, 10.274, 22.314], [6.35, 10.272, 22.312], [8.426, 9.632, 14.4], [4.597, 3.609, 21.836], [6.412, 10.179, 20.142], [6.349, 8.9, 23.782], [9.847, 8.899, 23.794], [8.108, 8.861, 21.831], [4.473, 7.305, 19.31], [2.845, 6.461, 23.843], [2.983, 10.181, 20.135], [4.597, 0.885, 22.027], [9.844, 5.019, 22.318], [8.096, 6.137, 22.023], [6.348, 1.208, 23.84], [9.675, 10.125, 20.084], [8.167, 4.074, 19.591], [4.596, 7.607, 23.414], [2.869, 6.388, 18.527], [1.089, 8.861, 21.831], [8.099, 3.611, 21.834], [1.344, 4.916, 18.234], [9.741, 3.625, 16.568], [7.364, 2.395, 18.767], [1.096, 0.888, 22.025], [2.843, 5.02, 22.321], [4.595, 6.134, 22.028], [2.988, 1.029, 18.563], [9.937, 4.842, 20.201], [6.348, 3.649, 23.789], [4.083, 4.789, 17.835], [8.099, 0.888, 22.022], [6.902, 0.089, 17.589], [9.407, 8.304, 17.293], [1.096, 3.61, 21.838], [2.842, 8.9, 23.782], [6.347, 6.459, 23.841], [8.099, 2.355, 23.416], [6.347, 5.021, 22.318], [0.007, 1.836, 17.017], [4.598, 8.86, 21.831], [5.336, 1.068, 15.402], [1.386, 0.045, 17.695], [8.462, 3.826, 14.976], [7.993, 1.747, 15.539], [4.22, 10.003, 17.92], [8.005, 5.434, 18.179], [8.098, 7.607, 23.414], [1.831, 5.97, 15.982], [9.842, 3.647, 23.792], [6.319, 2.01, 16.835], [8.11, 9.523, 16.337], [1.093, 7.608, 23.415], [2.924, 5.033, 20.181], [9.844, 6.455, 23.843], [9.847, 10.269, 22.316], [9.846, 1.204, 23.843], [1.094, 6.136, 22.027], [4.678, 9.168, 19.734], [8.507, 5.827, 15.178], [2.059, 7.408, 12.271], [1.051, 3.569, 19.689], [2.846, 3.65, 23.793], [1.096, 2.354, 23.42], [10.012, 0.187, 13.639], [6.248, 4.583, 20.129], [4.234, 6.074, 14.554], [6.884, 1.173, 13.391], [6.116, 5.979, 16.809], [8.736, 7.473, 13.144], [1.784, 2.504, 17.677], [4.394, 5.946, 12.169], [4.699, 2.198, 18.234], [9.335, 0.27, 17.616], [2.811, 2.441, 20.016], [4.608, 9.479, 15.76], [1.454, 2.107, 12.66], [1.264, 7.607, 18.609], [0.367, 1.374, 14.984], [6.909, 6.039, 12.428], [2.449, 4.091, 16.634], [10.081, 5.997, 17.135], [0.395, 8.983, 13.475]]}, "structure_after_r2SCAN": {"cell_angstrom": [10.5, 10.5, 29.0], "elements": "O Si Si O O Si Si O O Si O O Si O O O O O Si O O O O O O O O O Si O O Si O O O Si Si O O O Si O O O Si O O Si O O Si Si Si O Si O O O O Si O O Si Si Si O Si Si O O O O Hf Hf O Hf Hf O O O Hf Hf O O O O O O O O O O Hf O O O Hf Hf Hf O O O O O O Hf O Hf O O O O O O O O O Hf Hf Hf O O O Hf O O O Hf O O Hf Hf Hf O O Hf O O Hf O O Hf O Hf Mg O O La La La O La O O O La O O O O Mg La O", "tags": "1000101111101001001100001010101011101111000010000101110001101010001001101211121122121222121222211212211122211212112222212111111212112122221111221111111111111111111", "positions_angstrom": [[8.889, 1.019, 11.965], [2.773, 7.508, 6.038], [5.548, 6.995, 6.842], [3.584, 1.217, 7.783], [2.563, 1.889, 10.196], [3.217, 6.475, 8.548], [10.24, 4.823, 10.505], [10.135, 3.882, 13.684], [4.193, 10.333, 10.067], [4.307, 9.734, 11.599], [7.66, 2.64, 9.158], [2.497, 7.604, 7.638], [0.986, 3.022, 14.014], [8.548, 8.969, 5.88], [0.393, 4.509, 6.617], [0.924, 8.343, 9.804], [6.854, 7.806, 7.354], [10.115, 5.268, 8.98], [3.826, 1.271, 9.412], [2.708, 8.666, 14.47], [9.142, 8.653, 8.45], [6.147, 5.694, 6.08], [2.276, 0.732, 5.651], [8.913, 0.657, 7.417], [0.738, 3.607, 10.593], [10.33, 0.14, 5.273], [8.698, 8.926, 11.347], [8.212, 4.478, 7.324], [1.907, 8.976, 13.064], [4.796, 1.503, 5.501], [8.8, 4.545, 11.104], [2.027, 4.667, 6.57], [2.798, 6.586, 10.099], [2.799, 10.033, 12.256], [5.1, 2.205, 9.811], [0.05, 9.358, 8.871], [6.162, 3.298, 9.35], [2.154, 3.69, 14.823], [5.313, -0.024, 12.643], [3.782, 7.821, 16.582], [6.69, 4.342, 6.781], [7.545, 0.778, 5.157], [4.416, 7.71, 5.886], [2.776, 3.269, 6.161], [8.854, 10.411, 10.793], [5.593, 3.934, 7.923], [2.401, 5.958, 5.602], [9.656, 5.201, 7.432], [9.346, 6.672, 6.821], [7.26, 3.82, 13.07], [8.824, 0.057, 5.885], [2.076, 2.991, 11.295], [1.438, 7.206, 10.792], [10.198, 0.083, 9.862], [1.202, 10.078, 5.978], [2.55, 5.073, 8.059], [4.798, 6.534, 8.202], [0.287, 6.172, 11.225], [3.157, 4.106, 11.659], [6.364, 1.635, 5.914], [6.259, 4.375, 10.59], [6.475, 1.238, 7.496], [7.374, 4.78, 11.76], [3.366, 1.736, 6.268], [7.773, 1.135, 8.479], [0.888, 9.844, 7.569], [3.088, 7.225, 15.22], [8.456, 7.984, 7.146], [6.737, 3.186, 5.669], [4.641, 8.177, 11.568], [7.612, 0.17, 9.743], [1.851, 8.677, 5.385], [4.518, 4.31, 19.449], [4.682, 3.013, 23.199], [6.632, 8.783, 15.926], [8.123, 1.213, 19.15], [0.246, 9.825, 18.428], [2.931, 1.864, 23.623], [9.979, 3.022, 18.993], [6.638, 4.36, 15.963], [2.929, 10.93, 22.096], [6.435, 10.929, 22.094], [8.428, 10.159, 14.276], [4.682, 4.266, 21.617], [6.473, 10.832, 19.96], [6.434, 9.556, 23.564], [9.932, 9.555, 23.575], [8.193, 9.518, 21.612], [4.615, 7.924, 19.061], [2.93, 7.117, 23.624], [3.091, 10.796, 19.938], [4.682, 1.541, 21.808], [9.93, 5.675, 22.1], [8.182, 6.794, 21.804], [6.433, 1.864, 23.622], [9.776, 10.741, 19.913], [8.243, 4.656, 19.397], [4.682, 8.263, 23.196], [2.957, 6.991, 18.395], [1.174, 9.517, 21.612], [8.184, 4.268, 21.615], [1.442, 5.522, 18.024], [9.814, 4.131, 16.418], [7.417, 2.988, 18.565], [1.181, 1.544, 21.807], [2.929, 5.676, 22.102], [4.681, 6.791, 21.809], [3.045, 1.614, 18.388], [10.02, 5.468, 19.962], [6.434, 4.305, 23.57], [4.135, 5.366, 17.656], [8.184, 1.544, 21.804], [6.949, 0.638, 17.484], [9.466, 8.865, 17.113], [1.181, 4.266, 21.62], [2.928, 9.556, 23.564], [6.432, 7.116, 23.622], [8.184, 3.011, 23.197], [6.432, 5.677, 22.099], [0.066, 2.347, 16.901], [4.683, 9.516, 21.612], [5.408, 1.545, 15.214], [1.416, 0.629, 17.565], [8.508, 4.218, 14.861], [8.034, 2.198, 15.414], [4.262, 10.595, 17.69], [8.083, 5.997, 17.969], [8.184, 8.263, 23.195], [1.792, 6.405, 15.616], [9.928, 4.303, 23.574], [6.341, 2.512, 16.682], [8.137, 10.094, 16.224], [1.178, 8.264, 23.196], [3.012, 5.646, 19.989], [9.929, 7.112, 23.624], [9.932, 10.925, 22.097], [9.932, 1.86, 23.625], [1.18, 6.792, 21.808], [4.785, 9.792, 19.504], [8.576, 6.248, 15.002], [2.014, 7.557, 12.263], [1.114, 4.172, 19.489], [2.932, 4.306, 23.575], [1.181, 3.01, 23.202], [10.108, 0.58, 13.477], [6.32, 5.195, 19.898], [4.282, 6.48, 14.443], [6.895, 1.463, 13.251], [6.149, 6.493, 16.702], [8.534, 7.891, 13.246], [1.802, 3.094, 17.565], [4.426, 6.016, 12.132], [4.743, 2.781, 18.032], [9.375, 0.818, 17.487], [2.888, 3.049, 19.839], [4.61, 9.96, 15.5], [1.47, 2.239, 12.641], [1.356, 8.198, 18.416], [0.38, 1.731, 14.932], [6.993, 6.261, 12.237], [2.463, 4.63, 16.435], [10.145, 6.55, 16.952], [0.387, 9.32, 13.341]]}, "run_times": ["melt and quench of 2 cells with the learned potential PET-MAD, 64 runs (163 atoms): 2,056 to 5,463 s each on 4 vCPUs (AMD EPYC, Intel Xeon).", "r²SCAN relaxation, 126 runs (163 atoms): 130 to 1,142 s each on 16 vCPUs (AMD EPYC, Intel Xeon).", "HSE06 single point, 4 runs (163 atoms): 418 to 1,018 s each on 16 vCPUs (AMD EPYC, Intel Xeon)."]}